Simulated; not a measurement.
{"formula": "NiPS3", "space_group": "C2/m", "property": "shifts of the vibrations at Γ with pressure", "method": {"name": "harmonic modes at Γ, from force constants by displacements in r²SCAN+rVV10, in cells with 2% less and more volume, with the shape and atoms relaxed, in the same magnetic order", "program": "The DFT code, with our own scripts for the modes and their slopes", "known_error": "We haven't tested a magnet's slopes against measurement, but in 14 insulators without moments, half of 62 measured slopes, all under 10 cm⁻¹ per GPa, were met within 0.4."}, "notes": ["A Grüneisen parameter is −d ln ν/d ln V, and a slope is that times the frequency over the bulk modulus, both at zero pressure and 0 K.", "In our tests, two codes' Grüneisen parameters differed by up to 0.15 for lines above 170 cm⁻¹, and mostly by up to 0.4 for those from 90 to 150, and none under 90 was compared. For a line near 90 cm⁻¹ that pressure softens fast, they were −5.9 and −4.4.", "Polar modes are taken at their transverse frequencies.", "The cell's angles change too, so the axes' changes needn't add up to the volume's.", "The remaining notes are on the crystal's structure and ground state.", "Without a U, the gap in r²SCAN+rVV10 of a compound with moments on an open d shell can be several times too narrow.", "r²SCAN+rVV10 can choose the wrong magnetic order, or give one to a crystal that really has none."], "caution": "Some of these results are doubtful; see the notes after them.", "values": {"highest_mode_slope_cm-1_per_GPa": 1.1, "highest_mode_gruneisen_parameter": 0.06, "least_gruneisen_parameter_of_modes_from_50_cm-1": 0.02, "modes": [{"frequency_cm-1": 117, "symmetry": "Bg", "allowed_in": "Raman", "gruneisen_parameter": 0.3, "slope_cm-1_per_GPa": 1.1, "kinetic_energy_and_motion": "Ni 76%, S 24%"}, {"frequency_cm-1": 132, "symmetry": "Ag", "allowed_in": "Raman", "gruneisen_parameter": 1.1, "slope_cm-1_per_GPa": 4.7, "kinetic_energy_and_motion": "S 71%, Ni 20%; turns P₂S₆ groups"}, {"frequency_cm-1": 133, "symmetry": "Bg", "allowed_in": "Raman", "gruneisen_parameter": 1.1, "slope_cm-1_per_GPa": 4.9, "kinetic_energy_and_motion": "S 74%, Ni 16%; turns P₂S₆ groups"}, {"frequency_cm-1": 160, "symmetry": "Bu", "allowed_in": "infrared", "gruneisen_parameter": 0.2, "slope_cm-1_per_GPa": 1.3, "kinetic_energy_and_motion": "Ni 50%, P 41%"}, {"frequency_cm-1": 175, "symmetry": "Ag", "allowed_in": "Raman", "gruneisen_parameter": 0.59, "slope_cm-1_per_GPa": 3.4, "kinetic_energy_and_motion": "Ni 73%, S 24%"}, {"frequency_cm-1": 180, "symmetry": "Bg", "allowed_in": "Raman", "gruneisen_parameter": 0.52, "slope_cm-1_per_GPa": 3.1, "kinetic_energy_and_motion": "Ni 76%, S 21%"}, {"frequency_cm-1": 184, "symmetry": "Au", "allowed_in": "infrared", "gruneisen_parameter": 0.95, "slope_cm-1_per_GPa": 5.8, "kinetic_energy_and_motion": "S 48%, Ni 47%; stretches Ni–S"}, {"frequency_cm-1": 187, "symmetry": "Bu", "allowed_in": "infrared", "gruneisen_parameter": 0.91, "slope_cm-1_per_GPa": 5.7, "kinetic_energy_and_motion": "S 48%, Ni 46%; stretches Ni–S"}, {"frequency_cm-1": 194, "symmetry": "Au", "allowed_in": "infrared", "gruneisen_parameter": 0.47, "slope_cm-1_per_GPa": 3.0, "kinetic_energy_and_motion": "S 73%, Ni 16%; bends P₂S₆ groups"}, {"frequency_cm-1": 194, "symmetry": "Bu", "allowed_in": "infrared", "gruneisen_parameter": 0.56, "slope_cm-1_per_GPa": 3.6, "kinetic_energy_and_motion": "S 73%, Ni 16%; bends P₂S₆ groups"}, {"frequency_cm-1": 223, "symmetry": "Bg", "allowed_in": "Raman", "gruneisen_parameter": 0.85, "slope_cm-1_per_GPa": 6.3, "kinetic_energy_and_motion": "S 78%, Ni 21%; turns P₂S₆ groups"}, {"frequency_cm-1": 234, "symmetry": "Au", "allowed_in": "infrared", "gruneisen_parameter": 0.65, "slope_cm-1_per_GPa": 5.0, "kinetic_energy_and_motion": "S 100%; bends P₂S₆ groups"}, {"frequency_cm-1": 236, "symmetry": "Bg", "allowed_in": "Raman", "gruneisen_parameter": 0.69, "slope_cm-1_per_GPa": 5.4, "kinetic_energy_and_motion": "S 83%; bends P₂S₆ groups"}, {"frequency_cm-1": 237, "symmetry": "Ag", "allowed_in": "Raman", "gruneisen_parameter": 0.65, "slope_cm-1_per_GPa": 5.2, "kinetic_energy_and_motion": "S 85%; bends P₂S₆ groups"}, {"frequency_cm-1": 255, "symmetry": "Ag", "allowed_in": "Raman", "gruneisen_parameter": 0.84, "slope_cm-1_per_GPa": 7.2, "kinetic_energy_and_motion": "S 99%; bends P₂S₆ groups"}, {"frequency_cm-1": 263, "symmetry": "Bu", "allowed_in": "infrared", "gruneisen_parameter": 0.24, "slope_cm-1_per_GPa": 2.1, "kinetic_energy_and_motion": "S 86%; bends P₂S₆ groups"}, {"frequency_cm-1": 266, "symmetry": "Au", "allowed_in": "infrared", "gruneisen_parameter": 0.37, "slope_cm-1_per_GPa": 3.3, "kinetic_energy_and_motion": "S 86%; bends P₂S₆ groups"}, {"frequency_cm-1": 273, "symmetry": "Bu", "allowed_in": "infrared", "gruneisen_parameter": 0.02, "slope_cm-1_per_GPa": 0.2, "kinetic_energy_and_motion": "S 63%, P 20%, Ni 17%; bends P₂S₆ groups"}, {"frequency_cm-1": 280, "symmetry": "Bg", "allowed_in": "Raman", "gruneisen_parameter": 0.1, "slope_cm-1_per_GPa": 0.9, "kinetic_energy_and_motion": "S 81%, P 19%; bends P₂S₆ groups"}, {"frequency_cm-1": 282, "symmetry": "Ag", "allowed_in": "Raman", "gruneisen_parameter": 0.2, "slope_cm-1_per_GPa": 1.9, "kinetic_energy_and_motion": "S 81%, P 18%; bends P₂S₆ groups"}, {"frequency_cm-1": 383, "symmetry": "Ag", "allowed_in": "Raman", "gruneisen_parameter": 0.19, "slope_cm-1_per_GPa": 2.5, "kinetic_energy_and_motion": "S 86%"}, {"frequency_cm-1": 436, "symmetry": "Bu", "allowed_in": "infrared", "gruneisen_parameter": 0.16, "slope_cm-1_per_GPa": 2.4, "kinetic_energy_and_motion": "S 76%, P 23%; stretches P–S symmetrically"}, {"frequency_cm-1": 555, "symmetry": "Ag", "allowed_in": "Raman", "gruneisen_parameter": 0.22, "slope_cm-1_per_GPa": 4.0, "kinetic_energy_and_motion": "P 60%, S 39%; stretches P–S antisymmetrically"}, {"frequency_cm-1": 557, "symmetry": "Bg", "allowed_in": "Raman", "gruneisen_parameter": 0.24, "slope_cm-1_per_GPa": 4.4, "kinetic_energy_and_motion": "P 60%, S 39%; stretches P–S antisymmetrically"}, {"frequency_cm-1": 569, "symmetry": "Bu", "allowed_in": "infrared", "gruneisen_parameter": 0.2, "slope_cm-1_per_GPa": 3.9, "kinetic_energy_and_motion": "P 59%, S 41%; stretches P–S antisymmetrically"}, {"frequency_cm-1": 573, "symmetry": "Au", "allowed_in": "infrared", "gruneisen_parameter": 0.26, "slope_cm-1_per_GPa": 4.9, "kinetic_energy_and_motion": "P 59%, S 41%; stretches P–S antisymmetrically"}, {"frequency_cm-1": 574, "symmetry": "Ag", "allowed_in": "Raman", "gruneisen_parameter": 0.06, "slope_cm-1_per_GPa": 1.1, "kinetic_energy_and_motion": "P 84%, S 16%"}], "bulk_modulus_GPa": 30, "percent_change_of_axes_for_1_percent_of_volume": {"a": 0.13, "b": 0.13, "c": 0.7}}, "structure": {"cell": {"a": 5.806, "b": 10.053, "c": 6.628, "beta": 106.88}, "sites": [["Ni", "4g", 0, 0.1666, 0], ["P", "4i", 0.4424, 0, 0.8295], ["S", "4i", 0.2384, 0, 0.241], ["S", "8j", 0.2516, 0.3287, 0.2403]], "relaxed_in": "r²SCAN+rVV10", "starting_structure": "a calculated one from the Materials Project"}, "ground_state": {"method": "r²SCAN+rVV10", "program": "dft", "energy_above_hull_meV_per_atom": 0, "magnetic_order": "antiferromagnetic"}, "notes_on_the_results": {"notes": ["Those differ slightly, which adds to the error of any difference between the runs, and can by itself fail a check.", "A separate calculation of its harmonic spectrum, by frozen waves, found no imaginary mode at its own wavevectors."]}, "run_times": {"this_property": ["r²SCAN+rVV10 relaxation in a fixed cell, 9 runs (20 atoms, 96 k-points, spin-polarised): from 22 s (1 step) to 48 s (5 steps) on 16 vCPUs (AMD EPYC), summing to 5.2 min.", "r²SCAN+rVV10 finite-difference Γ-point phonons with their ground state, 2 runs (20 atoms, 48 k-points, spin-polarised): 4.0 to 4.2 min each on 16 vCPUs (AMD EPYC).", "r²SCAN+rVV10 finite-difference Γ-point phonons with their ground state (20 atoms, 48 k-points, spin-polarised): 27 min on 16 vCPUs (AMD EPYC).", "Together these used 11 vCPU-hours."]}}